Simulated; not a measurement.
{"formula": "Rb2Pr2PaSe6", "space_group": "C2/m", "property": "relaxed structure and formation energy", "method": {"name": "r²SCAN+rVV10", "program": "our DFT code", "known_error": "On compounds of Pa to Cm in our tests, with or without rVV10, it missed over 50 measured formation enthalpies by 0.07 to 0.08 eV per atom and 147 volumes by 2.2% on average. Its competing phases and elements may have used any of our builds. Put on one zero, their energies agreed within 0.13 meV per atom in nine of ten, but about one magnetic run in fifty ended in another state."}, "notes": ["A learned potential took the relaxation's first steps, and DFT finished it. No distortion of lower symmetry was looked for, except any that an order of spins or orbitals brings, so the crystal may be unstable against one.", "The values with spin–orbit coupling rest on a further run, with no atom moved and the spins started along c. All the others leave it out. With Pa to Cm we haven't tested the coupling's effect on the formation energy against measurement, and it can differ much between functionals and between programs.", "The hull is built from a list of measured and predicted phases of these elements, in the same method. Most of those were relaxed by a learned potential and then loosely by DFT, which in a few left the potential's cell as it was.", "A label such as Se1 counts that element's sites, in the structure's order.", "The formation energy is relative to bcc Rb, double hcp Pr, tetragonal Pa and trigonal Se.", "Our list of phases has no other structure of this formula, so none was compared.", "Few compounds of Pa have been made, so a missing competing phase is likelier than usual.", "Pr is calculated as trivalent, with its 4f electrons held in the core, so their moment and levels are left out. Its PAW file is pslibrary's, regenerated with an added f projector that was set by agreement with VASP.", "Holding 4f in the core leaves false steps in formation energy from one lanthanide to the next. The energy above the hull mostly cancels these steps. A frozen 4f shell overstates the lanthanides' contraction. In our r²SCAN tests against measured cells, insulators' volumes were typically 2% too large with Pr or Nd and 1 to 2% too small with Dy to Tm, against 0.5% too large with Y, La or Lu.", "A partly filled 5f shell has several states in r²SCAN, and a calculation can end in one that is up to 0.1 eV per atom above the lowest, with another gap and another ranking of the magnetic orders.", "The moments on protactinium are the spins alone, without the orbital moment, which opposes the spin and is usually as large or larger. The real moments on protactinium, and their order, may be quite different, or they may vanish.", "Protactinium has no stable isotope, so this crystal is radioactive.", "In our tests on compounds of Th, Pa and U, spin–orbit coupling's change in the formation energy was up to 0.08 eV per atom more positive in VASP than in our DFT code.", "Its values with spin–orbit coupling are our DFT code's without it, plus the changes that VASP finds in r²SCAN, since our DFT code can't add it with our PAW files that hold 4f electrons in the core.", "r²SCAN+rVV10 can choose the wrong magnetic order, or give one to a crystal that really has none."], "caution": "Some of these results are doubtful; see the notes after them.", "values": {"formation_energy_eV_per_atom": -1.9, "energy_above_hull_meV_per_atom": 20, "band_gap_eV": 0.7, "gap_is_direct": false, "least_direct_gap_eV": 0.72, "density_g_per_cm3": 5.0, "volume_Å3_per_atom": 34.94, "magnetic_order_without_4f_moments": "ferromagnetic", "kind_of_order_is_decided_in_this_method": false, "net_moment_without_4f_moments_μB_per_formula_unit": 1.0, "formation_energy_with_spin_orbit_eV_per_atom": -1.888, "band_gap_with_spin_orbit_eV": 0.6, "dimensions_of_bonding": 3, "is_polar": false, "nearest_neighbours_Å": {"Pa–Se": 2.87, "Pr–Se": 2.98, "Rb–Se": 3.44}, "neighbours": {"Rb": "6 Se (2 at 3.44, 2 at 3.45 and 2 at 3.48 Å) [RbSe₆ octahedron, angles 74 to 104°]", "Pr": "6 Se (2 at 2.98 and 4 at 2.99 Å) [PrSe₆ octahedron, angles 84 to 95°]", "Pa": "6 Se (2 at 2.87 and 4 at 2.88 Å) [PaSe₆ octahedron]", "Se1": "1 Pa at 2.87 Å, 2 Pr at 2.98 Å and 2 Rb at 3.44 Å", "Se2": "1 Pa at 2.88 Å, 2 Pr at 2.99 Å and 2 Rb at 3.45 and 3.48 Å"}, "lowest_mixture_of_other_formulas": [{"formula": "RbPrSe2", "space_group": "R-3m", "share_of_atoms": 0.485, "formation_energy_eV_per_atom": -2.016, "structure_is_from": "the Materials Project"}, {"formula": "Rb2Pa2Se5", "space_group": "Cmce", "share_of_atoms": 0.273, "formation_energy_eV_per_atom": -1.65, "structure_is_from": "Alexandria"}, {"formula": "Pr2PaSe5", "space_group": "Pnma", "share_of_atoms": 0.242, "formation_energy_eV_per_atom": -2.035, "structure_is_by_analogy": true}], "energy_above_that_mixture_meV_per_atom": 20}, "structure": {"cell": {"a": 7.459, "b": 12.849, "c": 8.41, "beta": 107.5}, "sites": [["Rb", "4g", 0, 0.1701, 0], ["Pr", "4h", 0, 0.3338, 0.5], ["Pa", "2c", 0, 0, 0.5], ["Se", "4i", 0.2525, 0, 0.3011], ["Se", "8j", 0.2284, 0.1612, 0.6993]], "relaxed_in": "r²SCAN+rVV10", "before_relaxation": {"source": "a calculated one from the Alexandria database", "space_group": "C2/m", "cell": {"a": 7.508, "b": 12.907, "c": 8.582, "beta": 107.28}, "sites": [["Rb", "4g", 0, 0.1698, 0], ["Pr", "4h", 0, 0.3337, 0.5], ["Pa", "2c", 0, 0, 0.5], ["Se", "4i", 0.2513, 0, 0.3052], ["Se", "8j", 0.2261, 0.1604, 0.6954]]}}, "notes_on_the_results": {"notes": ["Through its 6 Se, Pr shares edges with 3 Pr and 3 Pa. Through its 6 Se, Pa shares edges with 6 Pr. That count leaves out Rb.", "The magnetic order is undecided, since the lowest states are too close to rank with confidence.", "The band gap is indirect, from Γ to the zone-boundary point k = (0, 1, 0). Both edges of the gap belong to the majority spin. The least direct gap within one spin lies at the zone-boundary point k = (0, 1, 0). r²SCAN puts the filled 5f levels of protactinium too high and the empty ones too low, so the real gap may be much wider than r²SCAN's. Here k is in the reciprocal axes of the conventional cell.", "In VASP's r²SCAN, the gap with spin–orbit coupling is 0.69 eV, against 0.78 eV without it."]}, "run_times": {"relaxation_and_ground_state": ["The learned potential PET-OMat, first guess at the structure, which DFT may not use (11 atoms): 7 s on 4 vCPUs (Intel Xeon).", "Our DFT code, r²SCAN+rVV10 single point, 5 runs (11 atoms): from 7 s (32 k-points, light settings) to 11 s (36 k-points, spin-polarised, light settings) on 4 vCPUs (AMD EPYC), summing to 46 s.", "Our DFT code, r²SCAN+rVV10 single point, 10 runs (spin-polarised): from 5 s (11 atoms, 42 k-points, light settings) to 34 s (22 atoms, 50 k-points) on 16 vCPUs, summing to 2.8 min.", "Our DFT code, r²SCAN+rVV10 relaxation (11 atoms, 48 k-points, spin-polarised, 6 steps): 17 s on 16 vCPUs (AMD EPYC).", "Our DFT code, r²SCAN+rVV10 single point with band energies, 2 runs (11 atoms, 100 k-points, spin-polarised): 14 s (bands at 27 k-points) and 57 s (bands at 119 k-points) on 16 vCPUs."]}}